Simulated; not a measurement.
{"formula": "Cs2OsBrCl5", "space_group": "I4mm", "property": "Bader charges", "method": {"name": "r²SCAN+rVV10, with Bader's analysis of the density", "program": "our DFT code", "known_error": "In our tests on over 100 crystals, our DFT code's and VASP's mean charges of an element differed by 0.01 e in the median, and by about 0.3 e at most, in perchlorates, where our DFT code's match a calculation with all the electrons."}, "notes": ["A Bader charge is not an oxidation state: in a salt it's usually smaller, and in an alloy it also counts how the atoms share the space.", "Our own script averages the atoms' charges, and gives any maximum of the density on a bond between two like atoms of a non-metal or metalloid to those atoms.", "The values leave out spin–orbit coupling.", "The remaining notes are on the crystal's structure and ground state.", "Without a U, the gap in r²SCAN+rVV10 of a compound with moments on an open d shell can be several times too narrow.", "The magnetic orders were compared without spin–orbit coupling, which is strong on Os, and can change which is lowest.", "r²SCAN+rVV10 can choose the wrong magnetic order, or give one to a crystal that really has none."], "caution": "The crystal's structure or ground state is in some doubt; see the notes after the results.", "structure": {"cell": {"a": 7.235, "c": 10.18}, "sites": [["Cs", "4b", 0, 0.5, 0], ["Os", "2a", 0, 0, 0.2498], ["Br", "2a", 0, 0, 0.004], ["Cl", "2a", 0, 0, 0.4822], ["Cl", "8c", 0.2288, 0.2288, 0.25]], "relaxed_in": "r²SCAN+rVV10", "starting_structure": "a calculated one from the Alexandria database"}, "values": {"mean_charges_e": {"Cs": 0.87, "Os": 1.46, "Br": -0.47, "Cl": -0.54}, "mean_basin_volumes_Å3": {"Cs": 35.0, "Os": 14.0, "Br": 33.4, "Cl": 29.5}}, "ground_state": {"method": "r²SCAN+rVV10", "program": "our DFT code", "energy_above_hull_meV_per_atom": 2, "magnetic_order": "antiferromagnetic", "kind_of_order_is_decided_in_this_method": false}, "notes_on_the_results": {"notes": ["The remaining notes are on the crystal's structure and ground state.", "The magnetic order is undecided, since the lowest states are too close to rank with confidence.", "By the formula's charges, its Os has four 5d electrons, and in an octahedron spin–orbit coupling usually leaves such an ion with no moment (J = 0). So the real crystal may well have no moments on Os, and no order of them. In our tests K₂OsBr₆ and Ba₂YIrO₆ kept their moments even with the coupling, though both are really non-magnetic (Warzanowski et al., doi:10.1103/PhysRevB.108.125120, 2023; and Hammerath et al., arXiv:1707.06027, 2017)."]}, "run_times": {"this_property": ["Our DFT code, r²SCAN+rVV10 single point with Bader charges (18 atoms, 108 k-points, spin-polarised): 84 s on 16 vCPUs (Intel Xeon)."]}}